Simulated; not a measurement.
{"formula": "CdO", "space_group": "P6_3/mmc", "property": "lattice thermal conductivity", "of": {"temperature_K": 600}, "method": {"name": "the phonons' Boltzmann equation with three-phonon, four-phonon and isotope scattering, and wave-like tunnelling between branches, on forces from r²SCAN", "program": "The DFT code, phono3py 4.13 and FourPhonon 1.3, with our own scripts for the force constants", "known_error": "In our tests near 300 K, some in PBEsol, crystals that were too anharmonic for this method or had imaginary modes came out at 0.3 to 4 times the measured value."}, "notes": ["Wavevectors q are in the reciprocal axes of the conventional cell.", "The remaining notes are on the crystal's structure and ground state.", "The gap of an oxide of Zn, Cd, In or tetravalent Sn in r²SCAN is often half the real one."], "caution": "Some of these results are doubtful; see the notes after them.", "structure": {"cell": {"a": 3.866, "c": 4.733}, "sites": [["Cd", "2c", "1/3", "2/3", 0.25], ["O", "2d", "1/3", "2/3", 0.75]], "relaxed_in": "r²SCAN", "starting_structure": "a calculated one from the Open Quantum Materials Database"}, "values": {"conductivity_W_per_m_K": null}, "ground_state": {"method": "r²SCAN", "program": "dft", "energy_above_hull_meV_per_atom": 48, "magnetic_order": "none"}, "notes_on_the_results": {"notes": ["The conductivity isn't settled, since in displacements as large as thermal motion's at 600 K the cubic forces are 32.1% of the harmonic ones, and we trust force constants of the lattice at rest only up to 30%. Its phonons' widths are on average 7.5% of their frequencies. The fitted force constants give no imaginary phonon.", "The solution itself came to 6.50 W/(m K), as a mean over directions. That and the figures below may be far off, and count as no values. In our tests, crystals that were too anharmonic mostly came out at 0.4 to 0.9 times their measured conductivities, but CuI at 4 times. The force constants were fitted to the forces in 84 randomly displaced supercells, without the long-range forces of Born charges, for which the crystal's gap in r²SCAN is too narrow.", "By direction, the solution came to 5.34 W/(m K) in the plane of a and b, and 8.83 along c.", "The heat capacity is 2.60 MJ/(m³ K). In displacements as large as classical thermal motion's, the cubic forces are 32% of the harmonic ones. The strongest bonds set that figure, which says little of a loosely held atom. Over all the modes, most of which carry little heat, the phonons' widths are on average 7.5% of their frequencies. Four-phonon collisions make 23% of the scattering of those that carry the heat.", "Half of the heat is carried by phonons below 52 cm⁻¹, and nine tenths below 127, in a spectrum that reaches 468 and whose widest gap runs from 192 to 226. Half is carried by free paths of over 22 nm, in modes that hold 2.0% of the heat capacity. Half is carried by phonons that are faster than 2.1 km/s, and half by those that live longer than 9.3 ps. These medians follow whichever modes still carry the heat, so more scattering can raise them.", "By frequency, in steps of 20 cm⁻¹ from zero, the shares of the heat are 13, 26, 19, 15, 9, 6, 4, 2 and 1%, with 4% above 180. By branch, counted from the lowest at each wavevector, the first 6 carry 39, 25, 20, 5, 6 and 1%, and the other 6 together 4%.", "These are the 8 modes with the largest shares of the heat on this mesh of 3,757 wavevectors, each with its number of equivalent wavevectors, its frequency, speed and lifetime, and their joint share: branch 2 at q = (1/17, 0, 0), ×6, 14 cm⁻¹, 2.4 km/s, 380 ps, 6.8%; branch 3 at q = (1/17, 0, 1/13), ×12, 38 cm⁻¹, 4.7 km/s, 33 ps, 3.9%; branch 3 at q = (1/17, 0, 0), ×6, 26 cm⁻¹, 4.4 km/s, 62 ps, 3.8%; branch 2 at q = (1/17, 1/17, 0), ×6, 24 cm⁻¹, 2.4 km/s, 200 ps, 2.6%; branch 2 at q = (2/17, 1/17, 0), ×12, 37 cm⁻¹, 2.2 km/s, 89 ps, 1.8%; branch 2 at q = (2/17, 0, 0), ×6, 28 cm⁻¹, 2.3 km/s, 150 ps, 1.8%; branch 2 at q = (0, 0, 1/13), ×2, 12 cm⁻¹, 2.2 km/s, 280 ps, 1.4%; branch 1 at q = (0, 0, 1/13), ×2, 12 cm⁻¹, 2.2 km/s, 280 ps, 1.4%. The modes nearest Γ also stand for the longer waves that the mesh misses, so their shares, and those of the lowest frequencies, depend on the mesh. The four-phonon rates are sampled at random, so the lifetime and share of a mode that is scattered mostly that way can be far off.", "It would be 34% higher without four-phonon scattering, 1% higher with one isotope of each element, and 3% lower by relaxation times, which treat every collision as resisting the flow. Tunnelling between modes gives 3% of it, or 0.19 W/(m K), which is left out of the shares of the heat above. Our own correction for the longest sound waves, which phono3py's mesh samples poorly, gives 9% of the conductivity. In grains of 100 nm, whose walls scatter every phonon, it is 4.40 W/(m K), or 68% as much. Of the heat in those grains, tunnelling aside, half is carried below 67 cm⁻¹ and nine tenths below 149, and the lowest three branches carry 77%. With the bulk crystal's tunnelling, the conductivity within such a grain is 3.32 W/(m K) along a, 3.32 along b and 6.56 along c. Tunnelling isn't calculated again for the mean values without four-phonon scattering, with one isotope of each element and in grains, but is held at 0.19 W/(m K).", "By the fitted force constants, the lowest optical mode at Γ is 98 cm⁻¹, moving the atoms mostly perpendicular to c, with 92% of its kinetic energy on Cd; and the lowest mode of the waves that double the cell, at M, is 33 cm⁻¹, moving the atoms mostly perpendicular to c, with 90% of its kinetic energy on Cd and 10% on O. Under 40 cm⁻¹ the fit can be off by tens of cm⁻¹, and can hide a weak instability.", "At 600 K its phonons are strongly damped. Heat then also shifts their frequencies, which is left out, and can change the value by a third or more.", "A separate calculation of its harmonic spectrum, by frozen waves, found no imaginary mode at its own wavevectors.", "The remaining notes are on the crystal's structure and ground state.", "The crystal lies 48 meV per atom above another structure of this formula, a measured one (COD 9006671) in space group Fm-3m."]}, "run_times": {"this_property": ["Drawing of randomly displaced supercells: 1 s on 4 vCPUs (AMD EPYC).", "r²SCAN single point, 70 runs: from 13 s (24 atoms, 48 k-points) to 49 s (32 atoms, 100 k-points) on 16 vCPUs (AMD EPYC), summing to 23 min.", "r²SCAN single point, 18 runs: from 20 s (16 atoms, 4×4×4 k-mesh) to 32 s (20 atoms, 48 k-points) on 4 vCPUs (AMD EPYC), summing to 7.6 min.", "phono3py and FourPhonon, phonon Boltzmann transport with three-phonon scattering and randomly sampled four-phonon processes, after a fit of force constants to given forces (4 atoms, 3,757 three-phonon q-points): 2.6 min on 16 vCPUs (AMD EPYC).", "Together these used 7.3 vCPU-hours."]}}